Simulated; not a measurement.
{"formula": "Ti6GaC", "space_group": "R-3", "property": "magnetic moments under pressure", "method": {"name": "r²SCAN, from cells of slightly less and more volume with the shape and atoms relaxed, at 0 K", "program": "dft", "known_error": "In our tests of r²SCAN on three strongly magnetic metals, the net moment's fall with pressure was within 12% of the measured one in two of them, but three times too small in YFe₂, and in 29 crystals whose d ln m/d ln V was 1 or more, another meta-GGA found no magnetic order in half, and typically differed by a factor of two in the rest."}, "caution": "The crystal's structure or ground state is in some doubt; see the notes after the results.", "structure": {"cell": {"a": 7.806, "c": 7.064}, "sites": [["Ti", "18f", 0.0755, 0.2484, 0.6644], ["Ga", "3a", 0, 0, 0], ["C", "3b", 0, 0, 0.5]], "relaxed_in": "r²SCAN", "starting_structure": "a calculated one from the Alexandria database"}, "values": {"log_moment_slope_with_log_volume": -1.15, "hydrostatic_bulk_modulus_GPa": 128}, "ground_state": {"method": "r²SCAN", "program": "dft", "energy_above_hull_meV_per_atom": 94, "magnetic_order": "ferromagnetic", "kind_of_order_is_decided_in_this_method": false}, "notes_on_the_results": {"notes": ["With 2% less and more volume (steps of 0.02 in ln V), and the shape and atoms relaxed, in the same magnetic order, the pressure changes by +2.65 and −2.45 GPa, which is a bulk modulus of 128 GPa. Each 1% of volume changes a by 0.36% and c by 0.28%.", "The integral of the spin density's size, which is 0.15 μB per atom, changes by +1.90% when squeezed and by −2.69% when stretched, so d ln m/d ln V is −1.15. The net moment changes by +0.023 and −0.032 μB per formula unit.", "The remaining notes are on the crystal's structure and ground state.", "The magnetic order is undecided, since the lowest states are too close to rank with confidence. DFT often gives a metal weak moments that the real one lacks, so this one's may not be real."]}, "run_times": {"this_property": ["r²SCAN relaxation in a fixed cell, 5 runs (8 atoms, 800 k-points, spin-polarised): from 17 s (1 step) to 36 s (4 steps) on 16 vCPUs (AMD EPYC), summing to 2.2 min."]}}